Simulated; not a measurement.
{"formula": "NaMgF3", "space_group": "Pnma", "property": "lattice thermal conductivity", "of": {"temperature_K": 600}, "method": {"name": "the phonons' Boltzmann equation with three-phonon, four-phonon and isotope scattering, and wave-like tunnelling between branches, on forces from r²SCAN", "program": "The DFT code, phono3py 4.13 and FourPhonon 1.3, with our own scripts for the force constants", "known_error": "In our tests near 300 K, some in PBEsol, crystals that were too anharmonic for this method or had imaginary modes came out at 0.3 to 4 times the measured value."}, "notes": ["An element's sites are numbered in the order in which the structure lists them.", "Wavevectors q are in the reciprocal axes of the conventional cell.", "The remaining notes are on the crystal's structure and ground state.", "The gap of a halide in r²SCAN is typically 25 to 35% too narrow, by our tests."], "caution": "Some of these results are doubtful; see the notes after them.", "values": {"conductivity_W_per_m_K": null}, "structure": {"cell": {"a": 5.483, "b": 7.622, "c": 5.318}, "sites": [["Na", "4c", 0.0523, 0.25, 0.486], ["Mg", "4a", 0, 0, 0], ["F", "4c", 0.469, 0.25, 0.595], ["F", "8d", 0.2039, 0.5498, 0.7009]], "relaxed_in": "r²SCAN", "starting_structure": "a measured one from the Crystallography Open Database"}, "ground_state": {"method": "r²SCAN", "program": "dft", "energy_above_hull_meV_per_atom": 0, "magnetic_order": "none"}, "notes_on_the_results": {"notes": ["The conductivity isn't settled, since at 600 K the calculated widths of its phonons are on average 10.0% of their frequencies, and we trust this perturbation theory only up to 8%. Without four-phonon scattering, whose calculated rates are unsure once they are so high, the mean width would be 4.3%. The fitted force constants give no imaginary phonon.", "The solution itself came to 2.27 W/(m K), as a mean over directions. That and the figures below may be far off, and count as no values. In our tests, crystals that were too anharmonic mostly came out at 0.4 to 0.9 times their measured conductivities, but CuI at 4 times. The force constants were fitted to the forces in 70 randomly displaced supercells, with Born charges found by perturbation theory with r²SCAN.", "By direction, the solution came to 2.16 W/(m K) along a, 2.31 along b and 2.36 along c.", "The heat capacity is 3.56 MJ/(m³ K). In displacements as large as classical thermal motion's, the cubic forces are 28% of the harmonic ones. The strongest bonds set that figure, which says little of a loosely held atom. Over all the modes, most of which carry little heat, the phonons' widths are on average 10.0% of their frequencies, and would be 4.3% without four-phonon scattering. Four-phonon collisions make 29% of the scattering of those that carry the heat.", "Half of the heat is carried by phonons below 90 cm⁻¹, and nine tenths below 430, in a spectrum that reaches 593. Half is carried by free paths of over 2.5 nm, in modes that hold 1.4% of the heat capacity. Half is carried by phonons that are faster than 3.2 km/s, and half by those that live longer than 0.76 ps. These medians follow whichever modes still carry the heat, so more scattering can raise them.", "By frequency, in steps of 50 cm⁻¹ from zero, the shares of the heat are 24, 30, 5, 5, 5, 4, 9, 4, 5 and 4%, with 4% above 500. By branch, counted from the lowest at each wavevector, the first 6 carry 23, 17, 14, 1, 0 and 0%, and the other 54 together 44%.", "These are the 8 modes with the largest shares of the heat on this mesh of 315 wavevectors, each with its number of equivalent wavevectors, its frequency, speed and lifetime, and their joint share: branch 1 at q = (0, 0, 1/9), ×2, 25 cm⁻¹, 3.6 km/s, 19 ps, 3.3%; branch 1 at q = (0, 1/5, 0), ×2, 32 cm⁻¹, 3.5 km/s, 11 ps, 2.6%; branch 3 at q = (0, 0, 1/9), ×2, 44 cm⁻¹, 6.2 km/s, 4.3 ps, 2.3%; branch 1 at q = (0, 1/5, 1/9), ×4, 43 cm⁻¹, 3.7 km/s, 5.5 ps, 2.2%; branch 3 at q = (0, 1/5, 0), ×2, 59 cm⁻¹, 6.5 km/s, 2.6 ps, 2.1%; branch 1 at q = (1/7, 1/5, 1/9), ×8, 51 cm⁻¹, 3.4 km/s, 3.1 ps, 2.0%; branch 3 at q = (1/7, 1/5, 0), ×4, 82 cm⁻¹, 6.4 km/s, 1.6 ps, 1.9%; branch 3 at q = (1/7, 0, 0), ×2, 59 cm⁻¹, 6.5 km/s, 2.4 ps, 1.9%. The modes nearest Γ also stand for the longer waves that the mesh misses, so their shares, and those of the lowest frequencies, depend on the mesh. The four-phonon rates are sampled at random, so the lifetime and share of a mode that is scattered mostly that way can be far off.", "It would be 34% higher without four-phonon scattering, the same with one isotope of each element, and 1% lower by relaxation times, which treat every collision as resisting the flow. Tunnelling between modes gives 44% of it, or 1.00 W/(m K), which is left out of the shares of the heat above. Our own correction for the longest sound waves, which phono3py's mesh samples poorly, gives 7% of the conductivity. In grains of 100 nm, whose walls scatter every phonon, it is 2.16 W/(m K), or 95% as much. That includes 1.00 W/(m K) of tunnelling, which was calculated again with the walls' scattering added to the modes' widths. Of the heat in those grains, tunnelling aside, half is carried below 103 cm⁻¹ and nine tenths below 440, and the lowest three branches carry 50%. With tunnelling, the conductivity within such a grain is 2.07 W/(m K) along a, 2.20 along b and 2.21 along c. Tunnelling isn't calculated again for the mean values without four-phonon scattering and with one isotope of each element, but is held at 1.00 W/(m K).", "By the fitted force constants, the lowest optical mode at Γ is 100 cm⁻¹, with 90% of its kinetic energy on F (77% on F2 and 13% on F1) and 10% on Na; and the lowest mode of the waves that double the cell, at q = (0, 1/2, 0), is 73 cm⁻¹, moving the atoms mostly along c, with 57% of its kinetic energy on F (44% on F2 and 13% on F1), 23% on Na and 21% on Mg. A mode can be low because its atoms are heavy, so these shares needn't show which atom is held most loosely.", "At 600 K its phonons are strongly damped. Heat then also shifts their frequencies, which is left out, and can change the value by a third or more.", "A separate calculation of its harmonic spectrum, by frozen waves, found no imaginary mode at its own wavevectors.", "The remaining notes are on the crystal's structure and ground state.", "Only estimates put some other structures of this formula higher, so one may still be lower. They rest partly on a stored DFT result in the DFT code's r²SCAN, and partly on a structure that a learned potential relaxed, and DFT didn't."]}, "run_times": {"this_property": ["Drawing of randomly displaced supercells: 2 s on 4 vCPUs (AMD EPYC).", "r²SCAN single point, 70 runs: from 7 s (80 atoms, 4 k-points) to 46 s (100 atoms, 2×2×2 k-mesh) on 16 vCPUs, summing to 14 min.", "r²SCAN single point, 4 runs (60 atoms, 6 k-points): 12 to 17 s each on 4 vCPUs (AMD EPYC), summing to 60 s.", "r²SCAN DFPT permittivity and Born charges with their ground state (20 atoms, 36 k-points, further k-points of its own for the field's response): 8 s on 16 vCPUs (AMD EPYC).", "phono3py and FourPhonon, phonon Boltzmann transport with three-phonon scattering and randomly sampled four-phonon processes, after a fit of force constants to given forces (20 atoms, 315 three-phonon q-points): 5.3 min on 16 vCPUs (Intel Xeon).", "Together these used 5.3 vCPU-hours."]}}